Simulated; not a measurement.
{"formula": "La2MgPt3Sn4", "space_group": "P-4m2", "property": "orbital make-up of the electronic states", "method": {"name": "r²SCAN, with Löwdin's projections of the states", "program": "our DFT code", "known_error": "In our tests on 61 crystals, our DFT code and VASP agreed within 0.05 eV on a centre and 1 point on a share nine times in ten, but another choice of orbitals often changes a share by 10 to 60% of itself, and typically moves a centre by 0.1 eV, or by 0.3 for an early metal's d and 0.7 for a metal's p."}, "notes": ["Our DFT code projects the states on free atoms' orbitals, made orthogonal by Löwdin's method, and our own script averages over energy, so counts and shares are approximate.", "A shell's centre is the mean energy of the middle 80% of its filled states, over all its element's atoms, and its marks are the means around their 10% and 90% points. Its count includes its share of the bonds, so a formally empty shell has one too.", "Energies are from the Fermi level, and states are counted down to −12 eV, or −17 for La 5d, Sn 5s and Sn 5p. A shell may have gaps between its marks, so its centre is a mean and needn't be a level. Weight in a distant band can pull a mark far out, and the centre too.", "Densities of states are of both spins, and are converged to about 5%, except beside narrow peaks and in dips. Those at the Fermi level are averaged over about 0.1 eV, so beside a steep edge they take in its tail.", "The rest of the states lies in shells that aren't named, such as most elements' outer s, or in no orbital, as between the atoms. Most metals' empty p shells aren't projected on, so their neighbours' counts and shares take in part of that weight.", "The d shell of La is wide enough to take in part of the neighbours' states, so its weight in the filled states and at the Fermi level can be too high.", "The f shell of La is empty in the free atom, so its count is mixed in from other states, and its weight in the filled states and at the Fermi level depends much on the projection.", "These states are calculated without spin–orbit coupling, which would split Pt 5d and Sn 5p."], "values": {"filled_shells": {"La 5d": {"electrons_per_atom": 2.1, "centre_eV": -2.31, "lower_mark_eV": -6.8, "upper_mark_eV": -0.4}, "La 4f": {"electrons_per_atom": 0.2, "centre_eV": -1.6, "lower_mark_eV": -4.7, "upper_mark_eV": -0.2}, "Pt 5d": {"electrons_per_atom": 9.1, "centre_eV": -3.51, "lower_mark_eV": -5.0, "upper_mark_eV": -1.8}, "Sn 5s": {"electrons_per_atom": 1.4, "centre_eV": -7.87, "lower_mark_eV": -9.9, "upper_mark_eV": -2.8}, "Sn 5p": {"electrons_per_atom": 2.9, "centre_eV": -3.09, "lower_mark_eV": -6.2, "upper_mark_eV": -0.6}}, "states_at_the_fermi_level_per_eV_per_atom": 0.36, "mean_states_per_eV_per_atom_in_ranges_from_the_fermi_level": {"−1.5 to 0 eV": 0.57, "−0.3 to 0 eV": 0.4, "0 to 0.3 eV": 0.36, "0 to 1.5 eV": 0.36}, "shares_at_the_fermi_level_percent": {"Sn 5p": 35, "La 5d": 28, "Pt 5d": 17, "La 4f": 6, "Sn 5s": 5, "the rest": 9}, "states_at_the_fermi_level_per_eV_per_atom_of_its_element": {"La 5d": 0.51, "La 4f": 0.1, "Pt 5d": 0.2, "Sn 5s": 0.041, "Sn 5p": 0.32}}, "structure": {"cell": {"a": 4.52, "c": 11.371}, "sites": [["La", "2g", 0, 0.5, 0.2542], ["Mg", "1a", 0, 0, 0], ["Pt", "1b", 0.5, 0.5, 0], ["Pt", "2g", 0, 0.5, 0.627], ["Sn", "1c", 0.5, 0.5, 0.5], ["Sn", "1d", 0, 0, 0.5], ["Sn", "2g", 0, 0.5, 0.8584]], "relaxed_in": "r²SCAN", "starting_structure": "a calculated one from the Alexandria database"}, "ground_state": {"method": "r²SCAN", "program": "our DFT code", "energy_above_hull_meV_per_atom": 34, "magnetic_order": "none"}, "notes_on_the_results": {"notes": ["Within 1.5 eV of the Fermi level the density of states, per eV and atom and averaged over about 0.1 eV, is highest (0.77) at −1.25 eV. Within 1.5 eV of the Fermi level it is lowest (0.29) at +0.90 eV."]}, "run_times": {"this_property": ["Our DFT code, r²SCAN single point with density of states (10 atoms, 192 k-points, 1,350-point k-mesh for the density of states): 36 s on 16 vCPUs (AMD EPYC)."]}}